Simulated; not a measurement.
{"formula": "Ni4Ga3Si", "space_group": "R3", "property": "Bader charges", "method": {"name": "r²SCAN, with Bader's analysis of the density", "program": "our DFT code", "known_error": "In our tests on over 100 crystals, our DFT code's and VASP's mean charges of an element differed by 0.01 e in the median, and by about 0.3 e at most, in perchlorates, where our DFT code's match a calculation with all the electrons."}, "notes": ["Sites are numbered by element in the order of the structure's list, and are given only where an element's atoms differ by 0.05 e or more.", "A Bader charge is not an oxidation state: in a salt it's usually smaller, and in an alloy it also counts how the atoms share the space.", "Our own script averages the atoms' charges, and gives any maximum of the density on a bond between two like atoms of a non-metal or metalloid to those atoms.", "Electrons between the atoms, as in an electride, count as an atom's unless the density has a maximum there."], "values": {"mean_charges_e": {"Ni": -0.34, "Ga": 0.36, "Si": 0.29}, "charges_of_unlike_sites_e": {"Ni1": -0.39, "Ni2": -0.33}, "mean_basin_volumes_Å3": {"Ni": 11.9, "Ga": 11.8, "Si": 12.2}}, "structure": {"cell": {"a": 6.511, "c": 7.789}, "sites": [["Ni", "3a", 0, 0, 0], ["Ni", "9b", 0.0302, 0.2625, 0.4924], ["Ga", "9b", 0.1085, 0.709, 0.918], ["Si", "3a", 0, 0, 0.7093]], "relaxed_in": "r²SCAN", "starting_structure": "a calculated one from the Materials Project"}, "ground_state": {"method": "r²SCAN", "program": "our DFT code", "energy_above_hull_meV_per_atom": 36, "magnetic_order": "none"}, "run_times": {"this_property": ["Our DFT code, r²SCAN single point with Bader charges (8 atoms, 1,024 k-points): 67 s on 4 vCPUs (AMD EPYC)."]}}